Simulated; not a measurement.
{"pair": "Rb–Os", "atomic_numbers": [37, 76], "series": ["Short-range repulsion between Rb and another atom", "Short-range repulsion between Os and another atom"], "about": "The energy of two neutral atoms as they're pushed together, over that of the separate atoms in the same method. It sets how an ion scatters and slows in plasma etching, sputtering and implantation. Each value is that of the lowest electronic state found with the nuclei at rest. A real collision can be too fast to stay in that state, and can eject electrons, and in a solid the neighbours change the last few eV.", "method": "All-electron calculations in PySCF, spin-unrestricted, with scalar relativity (spin-free X2C), Gaussian nuclei, density fitting and no spin–orbit coupling. The basis is Dyall's uncontracted all-electron triple-zeta one, to which we added even-tempered diffuse functions, and d and f functions in its gaps. It has no counterpoise correction. Of the functionals, r²SCAN is the main one, and only ωB97M-V has a term for dispersion.", "search": "At each distance r²SCAN searched the spins and the numbers of filled σ, π, δ and φ orbitals, in the like double-zeta basis, with real orbitals and the symmetry C2v. It moved one electron at a time, tried the neighbouring distances' configurations and orbitals, and tried opposite spins on the two atoms. The other methods ranked up to twelve of its configurations within 2 eV of its lowest, in that basis. Its own lowest few and each of theirs were then run in the triple-zeta basis, where each method gives its lowest. They all start from r²SCAN's orbitals, so they can miss a state that it puts higher or lacks, as where Hartree–Fock would part the two spins further, or slide into another of the same symmetry. No solution's stability was tested, so one may be a saddle point, and too high. For each free atom, up to eight within 2 eV were run in every method. A d-block atom was also run from every high-spin filling of its s and d orbitals, and of their hybrids. Under about 100 eV, Hartree–Fock then made a like search of its own for the pair, and gives the lower of its two results. MP2 and CCSD(T) weren't run on that search's states.", "correlated_methods": "CCSD(T) is unrestricted MP2 in the triple-zeta basis, plus the difference between CCSD(T) and MP2 in the double-zeta one, without its highest empty orbitals. For the pair it's the lowest over the configurations that are lowest in r²SCAN, ωB97M-V or MP2. A run with an amplitude over 0.6 has broken down, and isn't counted, for the pair or for an atom. CCSD(T) also needs the same Hartree–Fock determinant in both bases. So under 100 eV it isn't given where a jump in the difference between their MP2 correlation energies suggests otherwise, as at about 0.2% of points. MP2 and CCSD(T) correlate the outer 17 of the 113 electrons, and are given only at distances where a gap still lies between those and the rest. In MP2 tests of four heavy pairs that freeze shallow shells, that raised the repulsion by up to 4% at 20 to 110 eV, and by up to 16% at a few eV.", "formulas": "ZBL, Kr–C and Molière aren't calculations of this pair. They're the general screened Coulomb formulas that simulators of sputtering and implantation use, with the last two on Firsov's screening length, as in SDTrimSP's manual (Mutzke et al., report IPP 2019-02).", "numerical_checks": "A sample of 89 pairs was searched again, about twice as widely. Atoms with open d shells are the hardest to search, and there is one such atom in 39 of those pairs, and two in 14. Of the sample's 1845 distances, the second search was over 0.05 eV lower at 5 (at worst by 0.08 eV, for Mg–La at 2.2 Å, or 4% of its energy of 2.11 eV), and the first at 4 (at worst by 0.12 eV, for Br–Zr at 2 Å, or 7.1% of its energy of -1.67 eV). At 24 test geometries of 12 pairs, a much finer grid, exact integrals on the same density, and dropping fewer nearly dependent functions each moved r²SCAN's repulsion by at most 0.004 eV, and at most 0.7%.", "lab_check": "This sort of pair hasn't been checked against measurements, which we have only for pairs of noble gases. Pairs of noble gases missed our check against 26 curves of 14 pairs, which were fitted to the scattering of fast beams between 1954 and 1974, and mostly come from one review (Leonas, Sov. Phys. Usp. 15, 266 (1973)). At the middles of those curves, from 0.4 to 78 eV, r²SCAN's closest approach is off by a mean 5.4% (the mark was 5%, the signed mean is +3.7% and the worst 13%), CCSD(T)'s by 5.4% and the ZBL formula's by 9.7%. In its changes between pairs, of a mean 0.61 Å, r²SCAN is off by 21% (the mark was a third), with the right sign in 219 of the 222 over 0.1 Å.", "doubts": ["All the methods lack spin–orbit coupling, which is strong in Os. In rough tests of six pairs with W, Pt, Pb or Bi (smeared r²SCAN without spin, in the double-zeta basis), it raised the repulsion by 8 to 48% at 2 to 5 eV, and moved it by up to 5% near 35 eV, and by at most 0.6% over 200 eV. So the last few eV are probably too low, and the free atom's spin needn't be the real one's.", "Some of these results are doubtful; see the notes after them."], "free_atoms_in_r²SCAN": {"Rb": {"spin": 1, "highest_filled_level_eV": -2.49}, "Os": {"spin": 4, "highest_filled_level_eV": -5.02}}, "energies_eV": [{"distance_Å": 0.35, "r²SCAN": 9544.7, "LDA": 9523.3, "PBE0": 9539.2, "ωB97M-V": 9544.5, "Hartree–Fock": 9552.3, "ZBL": 10471.4, "Kr–C": 9438.8, "Molière": 10772.6}, {"distance_Å": 0.4, "r²SCAN": 6562.2, "LDA": 6543.9, "PBE0": 6558.0, "ωB97M-V": 6562.2, "Hartree–Fock": 6570.5, "ZBL": 7204.2, "Kr–C": 6433.3, "Molière": 7680.8}, {"distance_Å": 0.45, "r²SCAN": 4624.1, "LDA": 4608.7, "PBE0": 4621.0, "ωB97M-V": 4624.4, "Hartree–Fock": 4632.8, "ZBL": 5096.9, "Kr–C": 4503.9, "Molière": 5591.7}, {"distance_Å": 0.5, "r²SCAN": 3285.9, "LDA": 3273.1, "PBE0": 3283.5, "ωB97M-V": 3286.2, "Hartree–Fock": 3292.8, "MP2": 3286.7, "CCSD(T)": 3288.2, "ZBL": 3688.7, "Kr–C": 3223.9, "Molière": 4133.7}, {"distance_Å": 0.6, "r²SCAN": 1729.9, "LDA": 1721.1, "PBE0": 1728.6, "ωB97M-V": 1730.3, "Hartree–Fock": 1734.2, "MP2": 1728.4, "CCSD(T)": 1729.9, "ZBL": 2036.2, "Kr–C": 1741.2, "Molière": 2334.0}, {"distance_Å": 0.7, "r²SCAN": 987.8, "LDA": 980.9, "PBE0": 987.2, "ωB97M-V": 988.4, "Hartree–Fock": 992.8, "MP2": 987.2, "CCSD(T)": 988.6, "ZBL": 1184.9, "Kr–C": 991.8, "Molière": 1358.5}, {"distance_Å": 0.8, "r²SCAN": 594.9, "LDA": 589.1, "PBE0": 594.7, "ωB97M-V": 595.8, "Hartree–Fock": 601.3, "MP2": 595.2, "CCSD(T)": 596.7, "ZBL": 717.2, "Kr–C": 586.8, "Molière": 807.8}, {"distance_Å": 0.9, "r²SCAN": 366.3, "LDA": 361.4, "PBE0": 366.3, "ωB97M-V": 367.3, "Hartree–Fock": 372.9, "MP2": 366.8, "CCSD(T)": 368.3, "ZBL": 447.9, "Kr–C": 356.9, "Molière": 488.0}, {"distance_Å": 1.0, "r²SCAN": 228.5, "LDA": 224.2, "PBE0": 228.5, "ωB97M-V": 229.6, "Hartree–Fock": 235.3, "MP2": 228.9, "CCSD(T)": 230.5, "ZBL": 287.1, "Kr–C": 221.5, "Molière": 298.6}, {"distance_Å": 1.1, "r²SCAN": 143.6, "LDA": 139.9, "PBE0": 143.7, "ωB97M-V": 144.6, "Hartree–Fock": 150.1, "MP2": 143.6, "CCSD(T)": 145.2, "ZBL": 188.3, "Kr–C": 139.6, "Molière": 184.5}, {"distance_Å": 1.2, "r²SCAN": 91.33, "LDA": 88.16, "PBE0": 91.42, "ωB97M-V": 92.25, "Hartree–Fock": 97.44, "MP2": 91.18, "CCSD(T)": 92.71, "ZBL": 126.1, "Kr–C": 88.97, "Molière": 115.0}, {"distance_Å": 1.3, "r²SCAN": 58.58, "LDA": 55.74, "PBE0": 58.66, "ωB97M-V": 59.43, "Hartree–Fock": 64.39, "MP2": 58.29, "CCSD(T)": 59.76, "ZBL": 86.0, "Kr–C": 57.23, "Molière": 72.14}, {"distance_Å": 1.4, "r²SCAN": 37.68, "LDA": 35.1, "PBE0": 37.76, "ωB97M-V": 38.47, "Hartree–Fock": 43.22, "MP2": 37.31, "CCSD(T)": 38.7, "ZBL": 59.67, "Kr–C": 37.08, "Molière": 45.53}, {"distance_Å": 1.5, "r²SCAN": 24.01, "LDA": 21.77, "PBE0": 24.08, "ωB97M-V": 24.66, "Hartree–Fock": 29.06, "MP2": 23.71, "CCSD(T)": 24.93, "ZBL": 42.04, "Kr–C": 24.16, "Molière": 28.89}, {"distance_Å": 1.6, "r²SCAN": 14.95, "LDA": 12.89, "PBE0": 15.02, "ωB97M-V": 15.55, "Hartree–Fock": 19.76, "MP2": 14.62, "CCSD(T)": 15.75, "ZBL": 30.04, "Kr–C": 15.83, "Molière": 18.41}, {"distance_Å": 1.8, "r²SCAN": 5.524, "LDA": 3.779, "PBE0": 5.619, "ωB97M-V": 6.021, "Hartree–Fock": 9.867, "MP2": 5.275, "CCSD(T)": 6.129, "ZBL": 15.89, "Kr–C": 6.873, "Molière": 7.562}, {"distance_Å": 2.0, "r²SCAN": 2.049, "LDA": 0.557, "PBE0": 2.176, "ωB97M-V": 2.448, "Hartree–Fock": 5.243, "MP2": 2.201, "CCSD(T)": 2.55, "ZBL": 8.739, "Kr–C": 3.024, "Molière": 3.145}, {"distance_Å": 2.2, "r²SCAN": 0.314, "LDA": -0.878, "PBE0": 0.386, "ωB97M-V": 0.608, "Hartree–Fock": 2.997, "MP2": 0.622, "CCSD(T)": 0.727, "ZBL": 4.95, "Kr–C": 1.344, "Molière": 1.321}, {"distance_Å": 2.4, "r²SCAN": -0.661, "LDA": -1.551, "PBE0": -0.511, "ωB97M-V": -0.331, "Hartree–Fock": 1.79, "MP2": -0.268, "CCSD(T)": -0.261, "ZBL": 2.867, "Kr–C": 0.602, "Molière": 0.56}, {"distance_Å": 2.6, "r²SCAN": -1.212, "LDA": -1.881, "PBE0": -1.017, "ωB97M-V": -0.856, "Hartree–Fock": 1.085, "MP2": -0.765, "CCSD(T)": -0.823, "ZBL": 1.688, "Kr–C": 0.272, "Molière": 0.239}], "closest_approach": {"about": "The turning point of a head-on collision with that energy in the centre-of-mass frame, by interpolating each method's energies.", "values": [{"energy_eV": 1, "distance_Å": {"r²SCAN": 2.106, "LDA": 1.96, "PBE0": 2.115, "ωB97M-V": 2.144, "MP2": 2.14, "CCSD(T)": 2.161, "ZBL": 2.802, "Kr–C": 2.273, "Molière": 2.265}, "formulas'_errors_in_%_of_r²SCAN's_distance": {"ZBL": 33.1, "Kr–C": 8.0, "Molière": 7.5}, "of_the_methods_but_Hartree–Fock": {"spread_in_%_of_r²SCAN's_distance": 9.5, "against_ZBL": "all stop the atoms closer together"}}, {"energy_eV": 3, "distance_Å": {"r²SCAN": 1.928, "LDA": 1.834, "PBE0": 1.937, "ωB97M-V": 1.958, "Hartree–Fock": 2.2, "MP2": 1.931, "CCSD(T)": 1.965, "ZBL": 2.383, "Kr–C": 2.002, "Molière": 2.011}, "formulas'_errors_in_%_of_r²SCAN's_distance": {"ZBL": 23.6, "Kr–C": 3.8, "Molière": 4.3}, "of_the_methods_but_Hartree–Fock": {"spread_in_%_of_r²SCAN's_distance": 6.8, "against_ZBL": "all stop the atoms closer together"}}, {"energy_eV": 10, "distance_Å": {"r²SCAN": 1.681, "LDA": 1.645, "PBE0": 1.683, "ωB97M-V": 1.692, "Hartree–Fock": 1.796, "MP2": 1.674, "CCSD(T)": 1.695, "ZBL": 1.954, "Kr–C": 1.71, "Molière": 1.737}, "formulas'_errors_in_%_of_r²SCAN's_distance": {"ZBL": 16.2, "Kr–C": 1.7, "Molière": 3.3}, "of_the_methods_but_Hartree–Fock": {"spread_in_%_of_r²SCAN's_distance": 3.0, "against_ZBL": "all stop the atoms closer together"}}, {"energy_eV": 30, "distance_Å": {"r²SCAN": 1.451, "LDA": 1.433, "PBE0": 1.452, "ωB97M-V": 1.456, "Hartree–Fock": 1.492, "MP2": 1.449, "CCSD(T)": 1.458, "ZBL": 1.6, "Kr–C": 1.449, "Molière": 1.492}, "formulas'_errors_in_%_of_r²SCAN's_distance": {"ZBL": 10.3, "Kr–C": -0.1, "Molière": 2.8}, "of_the_methods_but_Hartree–Fock": {"spread_in_%_of_r²SCAN's_distance": 1.7, "against_ZBL": "all stop the atoms closer together"}}, {"energy_eV": 100, "distance_Å": {"r²SCAN": 1.18, "LDA": 1.173, "PBE0": 1.18, "ωB97M-V": 1.182, "Hartree–Fock": 1.194, "MP2": 1.18, "CCSD(T)": 1.183, "ZBL": 1.26, "Kr–C": 1.174, "Molière": 1.23}, "formulas'_errors_in_%_of_r²SCAN's_distance": {"ZBL": 6.8, "Kr–C": -0.5, "Molière": 4.2}, "of_the_methods_but_Hartree–Fock": {"spread_in_%_of_r²SCAN's_distance": 0.9, "against_ZBL": "all stop the atoms closer together"}}, {"energy_eV": 300, "distance_Å": {"r²SCAN": 0.942, "LDA": 0.939, "PBE0": 0.942, "ωB97M-V": 0.943, "Hartree–Fock": 0.947, "MP2": 0.942, "CCSD(T)": 0.944, "ZBL": 0.99, "Kr–C": 0.936, "Molière": 0.999}, "formulas'_errors_in_%_of_r²SCAN's_distance": {"ZBL": 5.1, "Kr–C": -0.6, "Molière": 6.0}, "of_the_methods_but_Hartree–Fock": {"spread_in_%_of_r²SCAN's_distance": 0.5, "against_ZBL": "all stop the atoms closer together"}}, {"energy_eV": 1000, "distance_Å": {"r²SCAN": 0.698, "LDA": 0.696, "PBE0": 0.698, "ωB97M-V": 0.698, "Hartree–Fock": 0.699, "MP2": 0.698, "CCSD(T)": 0.698, "ZBL": 0.733, "Kr–C": 0.698, "Molière": 0.759}, "formulas'_errors_in_%_of_r²SCAN's_distance": {"ZBL": 5.1, "Kr–C": 0.1, "Molière": 8.7}, "of_the_methods_but_Hartree–Fock": {"spread_in_%_of_r²SCAN's_distance": 0.2, "against_ZBL": "all stop the atoms closer together"}}, {"energy_eV": 3000, "distance_Å": {"r²SCAN": 0.514, "LDA": 0.513, "PBE0": 0.513, "ωB97M-V": 0.514, "Hartree–Fock": 0.514, "MP2": 0.513, "CCSD(T)": 0.513, "ZBL": 0.534, "Kr–C": 0.511, "Molière": 0.555}, "formulas'_errors_in_%_of_r²SCAN's_distance": {"ZBL": 3.9, "Kr–C": -0.5, "Molière": 8.1}, "of_the_methods_but_Hartree–Fock": {"spread_in_%_of_r²SCAN's_distance": 0.1, "against_ZBL": "all stop the atoms closer together"}}]}, "momentum_transfer_cross_section": {"about": "The classical scattering integral of 1 − cos θ over the impact area, at that energy in the centre-of-mass frame, by our own quadrature. A calculated curve counts only where it's positive, so the pair's attraction is left out. The nuclear stopping is the energy that the moving atom loses to one at rest, integrated over the impact area, and so is that area times half its loss in a head-on collision. It's for the elements' mean masses, and leaves out electronic stopping.", "values": [{"energy_eV": 100, "area_Å²": {"r²SCAN": 4.98, "LDA": 4.92, "PBE0": 4.98, "ωB97M-V": 5.0, "MP2": 4.97, "CCSD(T)": 5.01, "ZBL": 5.74, "Kr–C": 4.91, "Molière": 5.32}, "formulas'_errors_in_%_of_r²SCAN's_area": {"ZBL": 15.3, "Kr–C": -1.4, "Molière": 6.9}, "nuclear_stopping": {"Rb on Os": {"energy_in_the_laboratory_eV": 145, "eV_Å²": {"r²SCAN": 309.0, "ZBL": 356.0}}, "Os on Rb": {"energy_in_the_laboratory_eV": 323, "eV_Å²": {"r²SCAN": 687.0, "ZBL": 793.0}}}}, {"energy_eV": 300, "area_Å²": {"r²SCAN": 3.26, "LDA": 3.23, "PBE0": 3.26, "ωB97M-V": 3.26, "MP2": 3.26, "CCSD(T)": 3.27, "ZBL": 3.61, "Kr–C": 3.21, "Molière": 3.6}, "formulas'_errors_in_%_of_r²SCAN's_area": {"ZBL": 10.9, "Kr–C": -1.5, "Molière": 10.6}, "nuclear_stopping": {"Rb on Os": {"energy_in_the_laboratory_eV": 435, "eV_Å²": {"r²SCAN": 606.0, "ZBL": 672.0}}, "Os on Rb": {"energy_in_the_laboratory_eV": 968, "eV_Å²": {"r²SCAN": 1350.0, "ZBL": 1500.0}}}}, {"energy_eV": 1000, "area_Å²": {"r²SCAN": 1.86, "LDA": 1.86, "PBE0": 1.86, "ωB97M-V": 1.86, "MP2": 1.86, "CCSD(T)": 1.86, "ZBL": 2.04, "Kr–C": 1.85, "Molière": 2.16}, "formulas'_errors_in_%_of_r²SCAN's_area": {"ZBL": 9.6, "Kr–C": -0.7, "Molière": 15.9}, "nuclear_stopping": {"Rb on Os": {"energy_in_the_laboratory_eV": 1449, "eV_Å²": {"r²SCAN": 1150.0, "ZBL": 1270.0}}, "Os on Rb": {"energy_in_the_laboratory_eV": 3226, "eV_Å²": {"r²SCAN": 2570.0, "ZBL": 2820.0}}}}, {"energy_eV": 3000, "area_Å²": {"r²SCAN": 1.03, "LDA": 1.03, "PBE0": 1.03, "ωB97M-V": 1.03, "MP2": 1.03, "CCSD(T)": 1.03, "ZBL": 1.12, "Kr–C": 1.03, "Molière": 1.22}, "formulas'_errors_in_%_of_r²SCAN's_area": {"ZBL": 9.3, "Kr–C": 0.0, "Molière": 18.7}, "nuclear_stopping": {"Rb on Os": {"energy_in_the_laboratory_eV": 4348, "eV_Å²": {"r²SCAN": 1910.0, "ZBL": 2090.0}}, "Os on Rb": {"energy_in_the_laboratory_eV": 9677, "eV_Å²": {"r²SCAN": 4250.0, "ZBL": 4650.0}}}}]}, "electronic_states": {"about": "In r²SCAN. The screening is the energy as a share of the bare nuclei's repulsion. The spin is the excess of electrons with one spin over those with the other, or 2S. Where S² is well over S(S + 1), the determinant mixes several spin states, and its spin needn't be the true ground state's. Other methods' spins are given where their lowest configuration's differs. A dipole is positive if the second atom's end is. The next configuration's energy is over the lowest's, and is given only where one that was run lies within 1 eV. It has to differ in its numbers of σ, π, δ or φ electrons, or of doubly filled orbitals.", "values": [{"distance_Å": 0.35, "screening": 0.0825, "electrons": "40 σ, 47 π, 22 δ, 4 φ", "spin": 3, "S²": 3.8, "highest_filled_level_eV": -3.5, "dipole_D": -2.39, "next_configuration_eV": 0.74, "starts_tried": 20}, {"distance_Å": 0.4, "screening": 0.0648, "electrons": "41 σ, 48 π, 20 δ, 4 φ", "spin": 1, "S²": 0.76, "highest_filled_level_eV": -3.94, "dipole_D": -3.61, "next_configuration_eV": 0.38, "starts_tried": 15}, {"distance_Å": 0.45, "screening": 0.0514, "electrons": "41 σ, 48 π, 20 δ, 4 φ", "spin": 1, "S²": 0.75, "highest_filled_level_eV": -4.53, "dipole_D": -1.99, "starts_tried": 8}, {"distance_Å": 0.5, "screening": 0.0406, "electrons": "41 σ, 48 π, 20 δ, 4 φ", "spin": 1, "S²": 0.76, "highest_filled_level_eV": -4.27, "dipole_D": -0.41, "starts_tried": 6}, {"distance_Å": 0.6, "screening": 0.0256, "electrons": "41 σ, 48 π, 20 δ, 4 φ", "spin": 1, "S²": 0.76, "highest_filled_level_eV": -3.59, "dipole_D": 1.75, "starts_tried": 6}, {"distance_Å": 0.7, "screening": 0.0171, "electrons": "41 σ, 48 π, 20 δ, 4 φ", "spin": 1, "S²": 0.75, "highest_filled_level_eV": -3.52, "dipole_D": 1.52, "starts_tried": 6}, {"distance_Å": 0.8, "screening": 0.0118, "electrons": "41 σ, 48 π, 20 δ, 4 φ", "spin": 1, "S²": 0.75, "highest_filled_level_eV": -4.12, "dipole_D": -0.31, "starts_tried": 6}, {"distance_Å": 0.9, "screening": 0.00814, "electrons": "41 σ, 48 π, 20 δ, 4 φ", "spin": 1, "S²": 0.75, "highest_filled_level_eV": -5.69, "dipole_D": -0.77, "starts_tried": 6}, {"distance_Å": 1.0, "screening": 0.00564, "electrons": "42 σ, 47 π, 20 δ, 4 φ", "spin": 1, "S²": 0.75, "highest_filled_level_eV": -5.29, "dipole_D": -0.58, "next_configuration_eV": 0.44, "starts_tried": 6}, {"distance_Å": 1.1, "screening": 0.0039, "electrons": "42 σ, 47 π, 20 δ, 4 φ", "spin": 1, "S²": 0.75, "highest_filled_level_eV": -4.94, "dipole_D": -0.12, "starts_tried": 10}, {"distance_Å": 1.2, "screening": 0.00271, "electrons": "42 σ, 47 π, 20 δ, 4 φ", "spin": 1, "S²": 0.75, "highest_filled_level_eV": -4.72, "dipole_D": 0.07, "starts_tried": 11}, {"distance_Å": 1.3, "screening": 0.00188, "electrons": "42 σ, 47 π, 20 δ, 4 φ", "spin": 1, "S²": 0.76, "highest_filled_level_eV": -4.57, "dipole_D": -0.02, "starts_tried": 13}, {"distance_Å": 1.4, "screening": 0.0013, "electrons": "42 σ, 47 π, 20 δ, 4 φ", "spin": 1, "S²": 0.76, "highest_filled_level_eV": -4.48, "dipole_D": -0.33, "next_configuration_eV": 0.35, "starts_tried": 16}, {"distance_Å": 1.5, "screening": 0.00089, "electrons": "42 σ, 48 π, 19 δ, 4 φ", "spin": 1, "S²": 0.75, "highest_filled_level_eV": -4.5, "dipole_D": -0.44, "next_configuration_eV": 0.21, "starts_tried": 16}, {"distance_Å": 1.6, "screening": 0.000591, "electrons": "42 σ, 48 π, 19 δ, 4 φ", "spin": 1, "S²": 0.75, "highest_filled_level_eV": -4.35, "dipole_D": -1.04, "next_configuration_eV": 0.61, "starts_tried": 14}, {"distance_Å": 1.8, "screening": 0.000246, "electrons": "42 σ, 48 π, 19 δ, 4 φ", "spin": 1, "S²": 0.76, "highest_filled_level_eV": -3.64, "dipole_D": -2.46, "starts_tried": 16}, {"distance_Å": 2.0, "screening": 0.000101, "electrons": "42 σ, 48 π, 19 δ, 4 φ", "spin": 1, "S²": 0.79, "highest_filled_level_eV": -3.26, "dipole_D": -4.1, "spin_in_other_methods": {"Hartree–Fock": 3}, "next_configuration_eV": 0.19, "starts_tried": 21}, {"distance_Å": 2.2, "screening": 1.71e-05, "electrons": "43 σ, 48 π, 18 δ, 4 φ", "spin": 3, "S²": 3.81, "highest_filled_level_eV": -3.92, "dipole_D": -6.22, "next_configuration_eV": 0.21, "starts_tried": 25}, {"distance_Å": 2.4, "screening": -3.92e-05, "electrons": "43 σ, 48 π, 18 δ, 4 φ", "spin": 3, "S²": 3.8, "highest_filled_level_eV": -3.76, "dipole_D": -6.76, "next_configuration_eV": 0.23, "starts_tried": 20}, {"distance_Å": 2.6, "screening": -7.78e-05, "electrons": "43 σ, 48 π, 18 δ, 4 φ", "spin": 3, "S²": 3.8, "highest_filled_level_eV": -3.38, "dipole_D": -7.23, "next_configuration_eV": 0.18, "starts_tried": 20}]}, "convergence_with_the_basis": [{"distance_Å": 0.5, "r²SCAN_eV": {"double_zeta": 3310.5, "triple_zeta": 3285.9, "quadruple_zeta": 3282.2}, "triple_over_quadruple_in_%": 0.1}, {"distance_Å": 0.9, "r²SCAN_eV": {"double_zeta": 369.7, "triple_zeta": 366.3, "quadruple_zeta": 364.2}, "triple_over_quadruple_in_%": 0.6}, {"distance_Å": 1.5, "r²SCAN_eV": {"double_zeta": 24.48, "triple_zeta": 24.01, "quadruple_zeta": 23.85}, "triple_over_quadruple_in_%": 0.7}, {"distance_Å": 2.0, "r²SCAN_eV": {"double_zeta": 2.095, "triple_zeta": 2.049, "quadruple_zeta": 2.003}, "triple_over_quadruple_in_%": 2.3}], "against_VASP": {"about": "How close VASP's PAW files can come. These are other runs than those above: r²SCAN without spin and with Fermi smearing of 0.3 eV, for the pair and its atoms, so that both codes treat spin and occupations alike. The values are free energies. VASP had its PBE-made files, a cubic box of 11 Å and the stated cutoff. Its error is against PySCF with all electrons, and includes those of its frozen cores, its overlapping spheres, its cutoff and its box, and that of PySCF's basis. The box's reached 3.5% in tests with Cs, at 3 eV. VASP's error is given as a percentage only where the all-electron repulsion is over 3 eV. A null is a run that didn't converge or finish, as VASP's may not where its spheres overlap far.", "values": [{"distance_Å": 1.1, "all_electrons_eV": 141.6, "VASP_eV": {"Rb_pv and Os at 400 eV": 87.41, "Rb_sv and Os_pv at 400 eV": 143.4, "Rb_sv_GW and Os_sv_GW at 900 eV": 145.2}, "error_in_%": {"Rb_pv and Os at 400 eV": -38.3, "Rb_sv and Os_pv at 400 eV": 1.3, "Rb_sv_GW and Os_sv_GW at 900 eV": 2.5}}, {"distance_Å": 1.2, "all_electrons_eV": 89.43, "VASP_eV": {"Rb_pv and Os at 400 eV": 59.83, "Rb_sv and Os_pv at 400 eV": 98.69, "Rb_sv_GW and Os_sv_GW at 900 eV": 95.46}, "error_in_%": {"Rb_pv and Os at 400 eV": -33.1, "Rb_sv and Os_pv at 400 eV": 10.4, "Rb_sv_GW and Os_sv_GW at 900 eV": 6.7}}, {"distance_Å": 1.3, "all_electrons_eV": 56.68, "VASP_eV": {"Rb_pv and Os at 400 eV": 40.71, "Rb_sv and Os_pv at 400 eV": 66.71, "Rb_sv_GW and Os_sv_GW at 900 eV": 60.75}, "error_in_%": {"Rb_pv and Os at 400 eV": -28.2, "Rb_sv and Os_pv at 400 eV": 17.7, "Rb_sv_GW and Os_sv_GW at 900 eV": 7.2}}, {"distance_Å": 1.4, "all_electrons_eV": 35.72, "VASP_eV": {"Rb_pv and Os at 400 eV": 27.44, "Rb_sv and Os_pv at 400 eV": 43.71, "Rb_sv_GW and Os_sv_GW at 900 eV": 37.68}, "error_in_%": {"Rb_pv and Os at 400 eV": -23.2, "Rb_sv and Os_pv at 400 eV": 22.4, "Rb_sv_GW and Os_sv_GW at 900 eV": 5.5}}, {"distance_Å": 1.5, "all_electrons_eV": 22.1, "VASP_eV": {"Rb_pv and Os at 400 eV": 18.23, "Rb_sv and Os_pv at 400 eV": 27.5, "Rb_sv_GW and Os_sv_GW at 900 eV": 22.79}, "error_in_%": {"Rb_pv and Os at 400 eV": -17.5, "Rb_sv and Os_pv at 400 eV": 24.4, "Rb_sv_GW and Os_sv_GW at 900 eV": 3.1}}, {"distance_Å": 1.6, "all_electrons_eV": 13.22, "VASP_eV": {"Rb_pv and Os at 400 eV": 11.83, "Rb_sv and Os_pv at 400 eV": 16.5, "Rb_sv_GW and Os_sv_GW at 900 eV": 13.41}, "error_in_%": {"Rb_pv and Os at 400 eV": -10.5, "Rb_sv and Os_pv at 400 eV": 24.8, "Rb_sv_GW and Os_sv_GW at 900 eV": 1.4}}, {"distance_Å": 1.8, "all_electrons_eV": 3.91, "VASP_eV": {"Rb_pv and Os at 400 eV": 4.367, "Rb_sv and Os_pv at 400 eV": 4.987, "Rb_sv_GW and Os_sv_GW at 900 eV": 3.979}, "error_in_%": {"Rb_pv and Os at 400 eV": 11.7, "Rb_sv and Os_pv at 400 eV": 27.5, "Rb_sv_GW and Os_sv_GW at 900 eV": 1.7}}, {"distance_Å": 2.0, "all_electrons_eV": 0.391, "VASP_eV": {"Rb_pv and Os at 400 eV": 1.048, "Rb_sv and Os_pv at 400 eV": 0.82, "Rb_sv_GW and Os_sv_GW at 900 eV": 0.461}}, {"distance_Å": 2.2, "all_electrons_eV": -0.862, "VASP_eV": {"Rb_pv and Os at 400 eV": -0.378, "Rb_sv and Os_pv at 400 eV": -0.64, "Rb_sv_GW and Os_sv_GW at 900 eV": -0.8}}, {"distance_Å": 2.4, "all_electrons_eV": -1.426, "VASP_eV": {"Rb_pv and Os at 400 eV": -1.121, "Rb_sv and Os_pv at 400 eV": -1.302, "Rb_sv_GW and Os_sv_GW at 900 eV": -1.371}}]}, "notes_on_the_results": {"doubts": ["At 2 Å a coupled-cluster amplitude is over 0.25, so one determinant describes the pair poorly, and MP2 and CCSD(T) are less sure there."]}, "run_times": ["a free atom's levels in PySCF, in r²SCAN and then Hartree–Fock, to choose its frozen core, 2 runs (1 atoms): 5 to 20 s each on 16 vCPUs (AMD EPYC).", "all-electron runs of a free atom in PySCF: a search of its configurations in r²SCAN, and then LDA, PBE0, ωB97M-V, Hartree–Fock, MP2 and CCSD(T), 2 runs (1 atoms): 30 to 340 s each on 16 vCPUs (AMD EPYC, Intel Xeon).", "all-electron runs of the pair at each distance in PySCF: a search of its configurations in r²SCAN, and then LDA, PBE0, ωB97M-V, Hartree–Fock, MP2 and CCSD(T) (2 atoms): 6,591 s on 32 vCPUs (Intel Xeon).", "a search of the pair's configurations, in all-electron Hartree–Fock in PySCF (2 atoms): 6,600 s on 32 vCPUs (Intel Xeon).", "all-electron runs of a free atom in PySCF, from each high-spin filling of its s and d orbitals: r²SCAN, LDA, PBE0, ωB97M-V, Hartree–Fock, MP2 and CCSD(T) (1 atoms): 631 s on 16 vCPUs (AMD EPYC).", "all-electron r²SCAN single points without spin in PySCF, of the pair and its atoms (2 atoms): 239 s on 16 vCPUs (AMD EPYC)."]}